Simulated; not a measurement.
{"formula": "La2Ag2In", "space_group": "Cmmm", "property": "relaxed structure and formation energy", "method": {"name": "r²SCAN", "program": "dft", "known_error": "On alloys and other crystals with few anions or none in our tests, it missed measured formation enthalpies by 0.05 eV per atom and volumes by 1.5% on average. Its competing phases and elements may have used one too. Put on one zero, their energies agreed within 0.13 meV per atom in nine of ten, but about one magnetic run in fifty ended in another state."}, "notes": ["A learned potential took the relaxation's first steps, and DFT finished it. No distortion of lower symmetry was looked for, except any that an order of spins or orbitals brings, so the crystal may be unstable against one.", "The hull is built from a list of measured and predicted phases of these elements, in the same method. Most of those were relaxed by a learned potential and then loosely by DFT, which in a few left the potential's cell as it was.", "In our tests the cohesive energies of 22 transition metals missed by 0.4 eV per atom on average, and a compound carries its elements' errors in proportion.", "The states at the Fermi level are averaged over about 0.1 eV.", "The formation energy is relative to double hcp La, fcc Ag and tetragonal In."], "caution": "Some of these results are doubtful; see the notes after them.", "values": {"formation_energy_eV_per_atom": -0.448, "energy_above_hull_meV_per_atom": 0, "cohesive_energy_eV_per_atom": 3.65, "band_gap_eV": 0.0, "states_at_fermi_level_per_eV_per_atom": 0.77, "unenhanced_sommerfeld_coefficient_mJ_per_K2_per_mol_of_atoms": 1.81, "density_g_per_cm3": 7.56, "volume_Å3_per_atom": 26.73, "magnetic_order": "none", "dimensions_of_bonding": 3, "is_polar": false, "nearest_neighbours_Å": {"Ag–Ag": 2.83, "Ag–In": 3.03, "La–Ag": 3.24}, "neighbours": {"La": "6 Ag (4 at 3.24 and 2 at 3.32 Å), 4 In at 3.52 Å and 3 La (1 at 3.64 and 2 at 3.71 Å)", "Ag": "2 Ag at 2.83 Å, 1 In at 3.03 Å and 6 La (4 at 3.24 and 2 at 3.32 Å)", "In": "2 Ag at 3.03 Å (180° apart), 8 La at 3.52 Å and 2 In at 3.71 Å [cuboctahedron]"}, "lowest_mixture_of_other_formulas": [{"formula": "LaAg2", "space_group": "Imma", "share_of_atoms": 0.6, "formation_energy_eV_per_atom": -0.3, "structure_is_from": "the Materials Project"}, {"formula": "LaIn", "space_group": "I4/mmm", "share_of_atoms": 0.4, "formation_energy_eV_per_atom": -0.66, "structure_is_from": "our own calculations"}], "energy_above_that_mixture_meV_per_atom": -4}, "structure": {"cell": {"a": 4.739, "b": 15.21, "c": 3.709}, "sites": [["La", "4i", 0, 0.1196, 0], ["Ag", "4j", 0, 0.3007, 0.5], ["In", "2c", 0.5, 0, 0.5]], "relaxed_in": "r²SCAN", "before_relaxation": {"source": "a guess, made by putting other elements into another crystal's structure, and relaxing or resizing it with learned potentials", "space_group": "Cmmm", "cell": {"a": 4.769, "b": 15.161, "c": 3.614}, "sites": [["La", "4i", 0, 0.1189, 0], ["Ag", "4j", 0, 0.2998, 0.5], ["In", "2c", 0.5, 0, 0.5]]}}, "notes_on_the_results": {"notes": ["Learned potentials relaxed some other structures of this formula and put them higher, and DFT didn't calculate them, so one may still be lower. The nearest is in space group P4/mbm, and is estimated to lie about 20 meV per atom higher.", "The relaxed crystal is itself among the listed phases, one built by analogy with a form of Sm₂Ni₂In.", "Weak moments appear on a coarse mesh of k-points, but not on the finest."]}, "run_times": {"relaxation_and_ground_state": ["The learned potential PET-MAD, first guess at the structure, which DFT may not use (5 atoms): 13 s on 4 vCPUs (AMD EPYC).", "r²SCAN single point, 13 runs: from 9 s (5 atoms, 80 k-points, spin-polarised) to 72 s (5 atoms, 672 k-points, spin-polarised) on 4 vCPUs (AMD EPYC), summing to 5.2 min.", "r²SCAN single point, 2 runs (10 atoms, spin-polarised, light settings): 13 s (120 k-points) and 15 s (144 k-points) on 16 vCPUs (AMD EPYC).", "r²SCAN relaxation, 2 runs (5 atoms, 5 steps): 12 s (270 k-points, spin-polarised) and 16 s (672 k-points) on 16 vCPUs (AMD EPYC).", "r²SCAN single point with band energies (5 atoms, 336 k-points, bands at 302 k-points): 7 s on 16 vCPUs (AMD EPYC).", "Together these used 38 vCPU-minutes."]}}